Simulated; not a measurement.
{"formula": "C16H16Se4", "space_group": "P2_1/c", "property": "relaxed structure and formation energy", "method": {"name": "r²SCAN+rVV10", "program": "dft", "known_error": "On molecular and organic crystals with hydrogen in our tests, none with a Hubbard U, it put 14 formation energies 0.1 eV per atom below their measured enthalpies, and made volumes 5% too small, on average. Its competing phases and elements may have used any of our builds. Put on one zero, their energies agreed within 0.13 meV per atom in nine of ten, but about one magnetic run in fifty ended in another state."}, "notes": ["The hull is built from a list of measured and predicted phases of these elements, in the same method. Most of those were relaxed by a learned potential and then loosely by DFT, which in a few left the potential's cell as it was.", "The formation energy leaves out zero-point energy, which matters with so much hydrogen.", "The cohesive energy is relative to free atoms, and not to free molecules.", "An organic compound can lie far above the hull and still keep, since its bonds change only over high barriers.", "The groups are judged by their atoms' distances, and leave out bonds to metals.", "A label such as C1 counts that element's sites, in the structure's order.", "Our list of phases has no other structure of this formula, so none was compared.", "In a crystal of molecules, the gap in r²SCAN+rVV10 was typically 35 to 45% narrower than by G₀W₀ in our tests."], "values": {"formation_energy_eV_per_atom": 0.23, "energy_above_hull_meV_per_atom": 373, "cohesive_energy_eV_per_atom": 4.53, "band_gap_eV": 2.31, "gap_is_direct": false, "least_direct_gap_eV": 2.32, "density_g_per_cm3": 2.15, "volume_Å3_per_atom": 11.26, "magnetic_order": "none", "covalent_groups_of_non_metals_per_formula_unit": {"C16H16Se4": 1}, "dimensions_of_bonding": 0, "is_polar": false, "nearest_neighbours_Å": {"C–H": 1.09, "C–C": 1.23, "C–Se": 1.81}, "neighbours": {"C1 and C8": "2 H at 1.09 Å (109° apart), 1 C at 1.51 Å and 1 Se at 1.98 to 2.00 Å (C–C–Se 113 to 114°)", "C2 and C7": "1 C at 1.23 Å and 1 Se at 1.81 Å (C–C–Se 175 to 176°)", "C3 and C6": "2 C at 1.23 to 1.35 Å (178° apart)", "C4 and C5": "2 H at 1.09 to 1.10 Å (106° apart) and 2 C at 1.51 to 1.52 Å (C–C–C 113 to 115°)", "H1, H2, H3, H4, H5, H6, H7 and H8": "1 C at 1.09 to 1.10 Å", "Se1 and Se2": "2 C at 1.81 to 2.00 Å (96° apart)"}, "lowest_mixture_of_other_formulas": [{"formula": "CH4", "space_group": "I-43m", "share_of_atoms": 0.556, "formation_energy_eV_per_atom": -0.258, "structure_is_from": "the Materials Project"}, {"formula": "C", "share_of_atoms": 0.333}, {"formula": "Se", "share_of_atoms": 0.111}], "energy_above_that_mixture_meV_per_atom": 373}, "structure": {"cell": {"a": 9.326, "b": 11.516, "c": 8.521, "beta": 117.64}, "sites": [["C", "4e", 0.1056, 0.1339, 0.1086], ["C", "4e", 0.1102, 0.5139, 0.8758], ["C", "4e", 0.1887, 0.5955, 0.9677], ["C", "4e", 0.2367, 0.176, 0.7493], ["C", "4e", 0.2627, 0.198, 0.2166], ["C", "4e", 0.2726, 0.6878, 0.0636], ["C", "4e", 0.3469, 0.7265, 0.6469], ["C", "4e", 0.3891, 0.1063, 0.8535], ["H", "4e", 0.0202, 0.1839, -0.0059], ["H", "4e", 0.1249, 0.0494, 0.0642], ["H", "4e", 0.166, 0.1718, 0.8223], ["H", "4e", 0.1631, 0.1332, 0.6226], ["H", "4e", 0.3358, 0.1524, 0.3414], ["H", "4e", 0.332, 0.1946, 0.1421], ["H", "4e", 0.3612, 0.0155, 0.8636], ["H", "4e", 0.4649, 0.1407, 0.986], ["Se", "4e", 0.0183, 0.6027, 0.2594], ["Se", "4e", 0.4639, 0.5991, 0.7573]], "relaxed_in": "r²SCAN+rVV10", "before_relaxation": {"source": "a measured one from the Crystallography Open Database", "space_group": "P2_1/c", "cell": {"a": 9.48, "b": 11.537, "c": 8.718, "beta": 116.88}, "sites": [["C", "4e", 0.1082, 0.1315, 0.1174], ["C", "4e", 0.1096, 0.5148, 0.8759], ["C", "4e", 0.1853, 0.5919, 0.9628], ["C", "4e", 0.2401, 0.1809, 0.7507], ["C", "4e", 0.263, 0.1938, 0.22], ["C", "4e", 0.2726, 0.686, 0.0612], ["C", "4e", 0.3479, 0.7314, 0.6404], ["C", "4e", 0.3902, 0.1115, 0.8528], ["H", "4e", 0.043, 0.1781, 0.014], ["H", "4e", 0.1304, 0.0564, 0.0779], ["H", "4e", 0.1742, 0.1773, 0.812], ["H", "4e", 0.18, 0.1428, 0.6377], ["H", "4e", 0.3217, 0.1544, 0.3321], ["H", "4e", 0.3279, 0.189, 0.1575], ["H", "4e", 0.3603, 0.0314, 0.8672], ["H", "4e", 0.4473, 0.1461, 0.9688], ["Se", "4e", 0.0148, 0.6023, 0.2568], ["Se", "4e", 0.464, 0.6043, 0.7536]]}}, "measured": ["Measured at 200 K: a = 9.480 Å, b = 11.537 Å, c = 8.718 Å and β = 116.88° (Journal of Organic Chemistry, 2004; COD 4020934). The relaxed volume is 4.7% smaller. In the measured cell, the relaxed fractional coordinates put every atom but H within 0.09 Å of its measured place, and every H within 0.22 Å. A measured place of H is often rough, above all where it was found with X-rays, which hardly see H and put it too near the atom that it is bonded to. One C atom's nearest C in the measured crystal lies at 1.18 Å, and in the relaxed one those two lie 1.22 Å apart. Either the calculation or the measurement may be at fault, since published coordinates are often much less sure than the cell."], "notes_on_the_results": {"notes": ["DFT reaches this structure both by itself and after a learned potential has taken the relaxation's first steps. No distortion of lower symmetry was looked for, except any that an order of spins or orbitals brings, so the crystal may be unstable against one.", "The strongest bonds, judged by their lengths, form separate C₁₆H₁₆Se₄ groups, and the shortest contact between those is H–H at 2.28 Å. Between atoms other than H it is C–C at 3.42 Å.", "The formation energy is relative to graphite, H₂ molecules and trigonal Se.", "No moments survive from a start with parallel spins.", "The band gap is indirect, from Γ to the zone-boundary point k = (0.5, 0, 0). The least direct gap lies at Γ. Here k is in the reciprocal axes of the conventional cell."]}, "run_times": {"relaxation_and_ground_state": ["The learned potential PET-MAD, first guess at the structure, which DFT may not use (72 atoms): 47 s on 4 vCPUs (AMD EPYC).", "r²SCAN+rVV10 single point, 2 runs (72 atoms, 12 k-points, spin-polarised): 20 to 25 s each on 16 vCPUs (Intel Xeon).", "r²SCAN+rVV10 relaxation, 5 runs (72 atoms): from 13 s (48 k-points, 2 steps) to 44 s (12 k-points, 10 steps) on 16 vCPUs, summing to 1.8 min.", "r²SCAN+rVV10 single point with band energies, 3 runs (72 atoms, 16 k-points): from 12 s (bands at 20 k-points) to 30 s (bands at 63 k-points) on 16 vCPUs, summing to 64 s.", "Together these used 61 vCPU-minutes."]}}